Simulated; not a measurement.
{"formula": "Ta3V3Ir2", "space_group": "Pmm2", "property": "relaxed structure and formation energy", "method": {"name": "r²SCAN", "program": "our DFT code", "known_error": "On alloys and other crystals with few anions or none in our tests, it missed measured formation enthalpies by 0.05 eV per atom and volumes by 1.5% on average. Its competing phases and elements may have used any of our builds. Put on one zero, their energies agreed within 0.13 meV per atom in nine of ten, but about one magnetic run in fifty ended in another state."}, "notes": ["A learned potential took the relaxation's first steps, and DFT finished it. No distortion of lower symmetry was looked for, except any that an order of spins or orbitals brings, so the crystal may be unstable against one.", "The values with spin–orbit coupling rest on a further run, with no atom moved. All the others leave it out. In our tests on six compounds, our DFT code and VASP differed by 0.01 eV per atom on average in the coupling's effect on the formation energy.", "The hull is built from a list of measured and predicted phases of these elements, in the same method. Most of those were relaxed by a learned potential and then loosely by DFT, which in a few left the potential's cell as it was.", "In our tests the cohesive energies of 22 transition metals missed by 0.4 eV per atom on average, and a compound carries its elements' errors in proportion.", "The states at the Fermi level are averaged over about 0.1 eV.", "A label such as Ta1 counts that element's sites, in the structure's order.", "The formation energy is relative to bcc Ta, bcc V and fcc Ir.", "Our list of phases has no other structure of this formula, so none was compared."], "values": {"formation_energy_eV_per_atom": -0.484, "energy_above_hull_meV_per_atom": 68, "cohesive_energy_eV_per_atom": 7.0, "band_gap_eV": 0.0, "states_at_fermi_level_per_eV_per_atom": 0.47, "unenhanced_sommerfeld_coefficient_mJ_per_K2_per_mol_of_atoms": 1.11, "density_g_per_cm3": 14.61, "volume_Å3_per_atom": 15.34, "magnetic_order": "none", "formation_energy_with_spin_orbit_eV_per_atom": -0.502, "band_gap_with_spin_orbit_eV": 0.0, "states_at_fermi_level_with_spin_orbit_per_eV_per_atom": 0.47, "dimensions_of_bonding": 3, "is_polar": true, "nearest_neighbours_Å": {"V–V": 2.45, "Ta–V": 2.46, "Ta–Ta": 2.52, "Ta–Ir": 2.74, "V–Ir": 2.74}, "neighbours": {"Ta1": "6 V (1 at 2.46, 1 at 2.48 and 4 at 3.06 Å), 4 Ir (2 at 2.74 and 2 at 2.83 Å) and 4 Ta at 3.05 Å", "Ta2": "4 Ta (1 at 2.52, 1 at 2.53 and 2 at 3.05 Å), 4 Ir (1 at 2.75, 2 at 2.76 and 1 at 2.80 Å) and 6 V (4 at 3.01 and 2 at 3.06 Å)", "V1": "6 Ta (1 at 2.46, 1 at 2.48 and 4 at 3.01 Å), 4 Ir (2 at 2.76 and 2 at 2.80 Å) and 4 V at 3.07 Å", "V2": "4 V (1 at 2.45, 1 at 2.47 and 2 at 3.07 Å), 4 Ir (1 at 2.74, 1 at 2.78 and 2 at 2.81 Å) and 6 Ta (2 at 3.01 and 4 at 3.06 Å)", "Ir1": "6 V (2 at 2.74, 2 at 2.78 and 2 at 2.80 Å) and 6 Ta (4 at 2.76 and 2 at 2.83 Å) [icosahedron]", "Ir2": "6 Ta (2 at 2.74, 2 at 2.75 and 2 at 2.80 Å) and 6 V (2 at 2.76 and 4 at 2.81 Å) [icosahedron]"}, "lowest_mixture_of_other_formulas": [{"formula": "Ta3Ir", "space_group": "Pm-3n", "share_of_atoms": 0.5, "formation_energy_eV_per_atom": -0.542, "structure_is_by_analogy": true}, {"formula": "V3Ir", "space_group": "Pm-3n", "share_of_atoms": 0.5, "formation_energy_eV_per_atom": -0.563, "structure_is_from": "the Materials Project"}], "energy_above_that_mixture_meV_per_atom": 68}, "structure": {"cell": {"a": 4.919, "b": 5.045, "c": 4.947}, "sites": [["Ta", "1a", 0, 0, 0], ["Ta", "2h", 0.5, 0.2506, 0.2599], ["V", "1a", 0, 0, 0.5022], ["V", "2f", 0.2493, 0.5, 0.7541], ["Ir", "1b", 0, 0.5, 0.258], ["Ir", "1c", 0.5, 0, 0.7545]], "relaxed_in": "r²SCAN", "before_relaxation": {"source": "a calculated one from the Open Quantum Materials Database", "space_group": "Pmm2", "cell": {"a": 4.926, "b": 5.079, "c": 4.967}, "sites": [["Ta", "1a", 0, 0, 0], ["Ta", "2h", 0.5, 0.2504, 0.2594], ["V", "1a", 0, 0, 0.5017], ["V", "2f", 0.2496, 0.5, 0.7531], ["Ir", "1b", 0, 0.5, 0.2576], ["Ir", "1c", 0.5, 0, 0.7537]]}}, "notes_on_the_results": {"notes": ["No lower state came from starting with parallel or opposed spins."]}, "run_times": {"relaxation_and_ground_state": ["The learned potential PET-OMat, first guess at the structure, which DFT may not use (8 atoms): 13 s on 4 vCPUs (AMD EPYC).", "Our DFT code, r²SCAN single point, 7 runs (8 atoms): from 14 s (250 k-points, light settings) to 50 s (686 k-points) on 4 vCPUs (Intel Xeon), summing to 3.9 min.", "Our DFT code, r²SCAN single point, 5 runs (16 atoms, spin-polarised, light settings): from 11 s to 42 s (both of those: 128 k-points) on 16 vCPUs, summing to 2.6 min.", "Our DFT code, r²SCAN relaxation (8 atoms, 336 k-points, 4 steps): 18 s on 16 vCPUs (Intel Xeon).", "Our DFT code, r²SCAN single point with band energies (8 atoms, 360 k-points, bands at 318 k-points): 9 s on 16 vCPUs (AMD EPYC).", "Our DFT code, r²SCAN single point with density of states (8 atoms, 192 k-points, 1,536-point k-mesh for the density of states): 12 s on 16 vCPUs (AMD EPYC).", "Our DFT code, r²SCAN+SOC single point with density of states (8 atoms, 192 k-points, 1,536-point k-mesh for the density of states): 28 s on 16 vCPUs (AMD EPYC).", "Together these used 77 vCPU-minutes."]}}